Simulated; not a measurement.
{"formula": "LaPd2As2", "space_group": "I4/mmm", "property": "sound speeds, the Debye temperature, and rough estimates of the thermal conductivity", "method": {"name": "Christoffel's equation for sound, starting from the crystal as relaxed in vdW-DF3-opt2", "program": "VASP 6.6.1", "run_in": "vdW-DF3-opt2", "by_quantity": ["Debye temperature, longitudinal speed of sound, transverse speed of sound: vdW-DF3-opt2, from the elastic constants"], "in_general": "The elastic constants, from strained cells in the ground state's own method, give the speeds and the Debye temperature. Cahill's model gives the conductivity of a glass, and Slack's formula a rough one for the crystal, with no scattering calculated and the anharmonicity guessed from Poisson's ratio. In our test on 51 measured crystals, with r²SCAN's elastic constants, Slack's was typically off by a factor of 2.6, either way. The ground state's own program gives the stresses. Our own scripts fit the elastic constants to them, and apply the published formulas."}, "caution": "Some of these results are doubtful; see the notes after them.", "values": {"longitudinal_sound_speed_of_a_polycrystal_in_km/s": 4.23, "shear_sound_speed_of_a_polycrystal_in_km/s": 2.03, "Debye_mean_of_the_sound_speeds_in_km/s": 2.27, "highest_sound_speed_in_any_direction_in_km/s": 4.47, "lowest_sound_speed_in_any_direction_in_km/s": 1.6, "acoustic_impedance_of_a_polycrystal_in_MRayl": 36.2, "Debye_temperature_from_the_elastic_constants_in_K": 252, "least_lattice_thermal_conductivity_at_300_K_by_Cahill's_model_in_W/(m_K)": 0.6, "lattice_thermal_conductivity_at_300_K_by_Slack's_formula_in_W/(m_K)": null}, "structure": {"cell": {"a": 4.324, "c": 10.402}, "sites": [["La", "2a", 0, 0, 0], ["Pd", "4d", 0, 0.5, 0.25], ["As", "4e", 0, 0, 0.3791]], "relaxed_in": "vdW-DF3-opt2", "starting_structure": "a calculated one from the Materials Project"}, "notes_on_the_results": {"notes": ["Sound, from the elastic constants by VASP's vdW-DF3-opt2: in a polycrystal 4.23 km/s lengthwise and 2.03 in shear, from a bulk modulus of 106 GPa, a shear modulus of 35.2 GPa and a density of 8.56 g/cm³. Its acoustic impedance is 36.2 MRayl.", "The three waves' speeds in km/s are 4.21, 2.30 and 1.86 along a; 4.22, 2.30 and 2.30 along c. Over all directions they range from 1.60 to 4.47.", "Debye temperature: 252 K, from a mean speed of 2.27 km/s, which is over the single crystal's directions and weights the slowest waves most.", "Cahill's model gives 0.60 W/(m K) at 300 K for the conductivity that its lattice would have as a glass, which is roughly the least that it could have.", "In vdW-DF3-opt2 it is a metal, whose electrons carry and scatter heat, so Slack's estimate is left out.", "A strain moves atoms by up to 0.13 Å, so a constant may depend on the strain's size."]}, "run_times": {"this_calculation": ["The learned potential PET-OMat, finite-difference Hessian to precondition DFT's relaxation, 5 runs (5 atoms): 10 to 11 s each on 4 vCPUs (AMD EPYC), summing to 54 s.", "VASP, vdW-DF3-opt2 relaxation in a fixed cell for the elastic constants, 5 runs (5 atoms, 16×16×16 k-mesh): from 5.4 min (2 steps) to 2.0 h (7 steps) on 16 vCPUs, summing to 3.9 h.", "VASP, vdW-DF3-opt2 single point for the elastic constants (5 atoms, 16×16×16 k-mesh): 4.0 min on 16 vCPUs (AMD EPYC).", "Together these used 63 vCPU-hours."]}}